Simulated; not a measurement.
{"subject": "Segregation of Si in place of Sc to the coincidence interface of Al3Sc(111) with N-terminated TiN(111)", "series": ["Guests in place of Sc at the coincidence interface of Al3Sc(111) with N-terminated TiN(111), in which the guest changes", "Si in place of Sc at the interfaces of Al3Sc (L12), in which the other material or the faces that meet changes"], "method": "Plane-wave PAW r²SCAN, at a cutoff of 510 eV, with no spin–orbit coupling, zero-point energy or entropy. The periodic cell has 156 sites and one guest for every 0.87 nm² of the interface, 10.0 Å from its images. Its size is fixed, and its second interface, whose atoms are held, is 13.0 Å away across the Al3Sc. The learned potential PET-MAD proposed forms at the interface from 24 starts. r²SCAN relaxed 2 of those forms, mostly the likeliest to be lowest. The perfect crystal, in a cell of 108 sites, was searched likewise. Throughout, the perfect crystal included, the guest replaces one Sc atom. It may prefer another sort of site, which isn't compared here. A guest beside a vacancy wasn't tried, and a large one may lie lower there. Nor was it tried on the sites of the TiN or inside that, where it may lie lower. Relaxations ran to 0.015 eV/Å, looser than the program's default, on 4 k-points with a Gaussian smearing of 0.25 eV. Each energy is a single point on 27 k-points, at a smearing of 0.15 eV, with a search for lower electronic states, extrapolated to no smearing. In those the program solves a few k-points and interpolates to the rest, which isn't its default, and the search's trials take a coarser mesh. The other cells' meshes are about as dense. The other methods are such single points on r²SCAN's lowest structures, scaled to their own volume of Al3Sc: PBEsol (480 eV, lengths × 0.9961) and RPBE (480 eV, lengths × 1.0128). Neighbours are an element's atoms up to 1.25 times as far as its nearest. A segregation energy is a form's energy less that of the guest's lowest form in the perfect crystal, so a negative one means that the interface binds it. Whether the guest would dissolve or precipitate isn't tested.", "known_errors": "In our tests on 6 cases at interfaces, twice the area moved the lowest segregation energy by 0.04 eV on average (8% of the mean size, and at most 0.11 eV), and the change in the work of separation by 0.07 eV on average (8% of the mean size, and at most 0.18 eV). Harder searches on other potentials found a form over 0.05 eV lower, in the bulk or at the interface, in none of 20 random cases, and on the faces in 4 of 20. None of those tests had a compound wire or SiO2. ", "lab_check": "Too few measurements could be compared to pass or fail our segregation energies at interfaces. Against the only one, a loosely measured enthalpy at Al's interface with Al₂O₃, r²SCAN bound the guest too weakly, by 57% of the measured size.", "clean_interface": {"method": "r²SCAN", "surface_cells_of_wire_and_partner": [1, 4], "angle_between_their_shortest_lattice_vectors_deg": 0.0, "wire_strain_percent": 0, "partner_principal_strains_percent": [-3.4, -3.4], "wire_thickness_A": 13.0, "partner_thickness_A": 8.8, "wire_atoms_in_a_full_layer": 12, "wire_atoms_added_at_the_interface": 0, "wires_outer_layers": [{"atoms": 12, "spacing_from_the_partners_first_layer_A": 1.15}], "pairs_across_the_interface": {"Al-N": {"shortest_A": 1.98, "within_2.3_A": {"pairs_per_nm2": 31.1, "mean_A": 1.98}}, "Al-Ti": {"shortest_A": 2.95, "within_3.37_A": {"pairs_per_nm2": 31.1, "mean_A": 2.96}}, "Sc-N": {"shortest_A": 2.16, "within_2.89_A": {"pairs_per_nm2": 10.4, "mean_A": 2.16}}, "Sc-Ti": {"shortest_A": 3.1, "within_3.96_A": {"pairs_per_nm2": 10.4, "mean_A": 3.1}}}, "work_of_separation_J_m2": 4.72, "work_of_parting_one_layer_within_the_wire_J_m2": 2.67, "found_by": "learned potentials' searches over translations and the number of the wire's formula units, with the lowest forms relaxed in r²SCAN. The orientation and termination were chosen, and the interface was kept sharp."}, "in_the_perfect_crystal": [{"form": "in place of Sc", "r²SCAN": {"site_without_the_guest": {"neighbours": "12 Al at a mean 2.89 Å", "Voronoi_volume_A3": 17.1}, "guest_to_neighbours_A": {"Al": [2.81, 2.81, 2.82, 2.82, 2.82, 2.82, 2.82, 2.83, 2.83, 2.83, 2.83, 2.83]}, "guest_Voronoi_volume_A3": 15.9, "largest_move_of_the_host_A": 0.07, "guest_Bader_charge_e": -1.07}}], "at_the_interface": [{"form": "in place of Sc, 3.0 Å from the plane (the roomiest site)", "such_places_per_nm2": 3.46, "r²SCAN": {"site_without_the_guest": {"neighbours": "12 Al at a mean 2.91 Å and 6 N at a mean 4.36 Å", "Voronoi_volume_A3": 17.3}, "guest_off_that_site_A": 0.45, "guest_to_neighbours_A": {"Al": [2.59, 2.61, 2.61, 2.82, 2.82, 2.83, 2.84, 2.85, 2.86, 3.2, 3.2, 3.22], "N": [3.5, 3.5, 3.51]}, "guest_Voronoi_volume_A3": 16.3, "largest_move_of_the_host_A": 0.09, "guest_Bader_charge_e": -1.67, "segregation_energy_eV": -0.79}}, {"form": "in place of Sc, 0.7 Å from the plane (the tightest site)", "such_places_per_nm2": 3.46, "r²SCAN": {"site_without_the_guest": {"neighbours": "3 N at a mean 2.16 Å and 9 Al at a mean 2.88 Å", "Voronoi_volume_A3": 13.5}, "guest_to_neighbours_A": {"N": [1.85, 1.85, 1.85]}, "guest_Voronoi_volume_A3": 11.4, "largest_move_of_the_host_A": 0.15, "guest_Bader_charge_e": 1.5, "segregation_energy_eV": -0.69}}], "lowest_form": {"segregation_energy_eV": {"r²SCAN": -0.79, "PBEsol": -0.71, "RPBE": -0.67}, "agreement": "The methods agree on the sign. In r²SCAN, PBEsol and RPBE the interface binds the guest. They span 0.12 eV, or 15% of the largest."}, "cohesion": {"method": "The cell is parted between its two materials by 13 Å of vacuum, with a dipole correction, and relaxed. The change in the work of separation is the guest's energy on the faces less that in its lowest form at the interface (Rice and Wang's measure), so a positive one strengthens it and a negative one embrittles it. This is ideal brittle parting, with no plasticity, and it matters only as far as the guest gathers there. r²SCAN relaxed 4 of the potential's forms on the faces. The two materials stay joined at the cell's second interface.", "lab_check": "This sort missed its lab check, of the sign of a guest's effect on adhesion. With the guest in the lowest form that counted on either face, r²SCAN (in some cases r²SCAN+rVV10) had the right sign in 12 of 13 cases where it lowers a measured adhesion, and in 6 of 11 where it raises one (3 of 11 before we found values on oxides' faces unsound, and stopped counting them). With the guest kept on the wire's face those were 9 of 13 and 9 of 11. Most of the measurements are loose, and a bare face can be far more reactive than a real one.", "doubts": ["Some of these results are doubtful; see the notes after them."], "with_the_guest_on_the_face_of_the_wire": {"form": "in place of Sc, in the outermost plane of the face of Al3Sc", "r²SCAN": {"site_without_the_guest": {"neighbours": "9 Al at a mean 2.88 Å"}, "guest_off_that_site_A": 0.63, "guest_to_neighbours_A": {"Al": [2.53, 2.54, 2.69, 2.72, 2.87, 2.93]}, "largest_move_of_the_host_A": 0.2, "guest_Bader_charge_e": -1.78, "change_in_work_function_eV": -0.09}}, "with_the_guest_on_the_face_of_the_other_material": "No form there counted, so there's no value, though that parting may be the easier one.", "notes_on_the_results": {"doubts": ["The clean Al3Sc parts more easily within itself, so this isn't where the joint would break, and its own atoms may also gain by staying on the other face."]}}, "structure": {"about": "The lowest form at the interface, relaxed in r²SCAN, in Å, from the guest outwards. The interface is normal to z.", "cell": [[8.669, 5.005, 0.0], [-8.669, 5.005, 0.0], [2.89, -1.668, 21.847]], "atoms": "Si 0.00 0.00 0.00; Al 1.42 0.81 2.01; Al -1.45 0.81 2.01; Al -0.02 -1.67 2.01; Al 1.40 2.40 -0.47; Al 2.78 0.01 -0.47; Al -1.43 2.40 -0.47; Al 1.37 -2.45 -0.47; Al -2.81 0.01 -0.47; Al -1.40 -2.45 -0.46; Al -0.02 1.59 -2.77; Al 1.38 -0.82 -2.77; Al -1.41 -0.82 -2.77; N -0.02 1.62 3.10; N 1.40 -0.83 3.10; N -1.43 -0.83 3.10; Sc -0.02 3.35 1.81; Sc 2.89 -1.69 1.82; Sc -2.93 -1.69 1.82; Sc 2.91 1.67 -2.83; Sc -2.94 1.67 -2.83; Sc -0.02 -3.39 -2.83; Ti -0.02 -0.02 4.45; N 2.88 1.66 3.01; N -2.91 1.66 3.01; N -0.02 -3.36 3.01; Al 4.36 0.79 1.99; Al 1.47 -4.21 1.99; Al -4.39 0.79 1.99; Al 4.30 2.48 -0.46; Al -4.33 2.48 -0.46; Al -0.02 5.01 -0.46; Al 1.43 4.14 -2.83; Al 4.31 -0.84 -2.83; Al -1.47 4.14 -2.83; Al -4.34 -0.84 -2.83; Ti 1.42 2.49 4.43; Ti 2.87 -0.03 4.43; Ti -1.45 2.49 4.43; Ti 1.44 -2.51 4.43; Ti -2.90 -0.03 4.43; Ti -1.47 -2.51 4.43; N 4.35 -0.83 3.13; Al 1.43 0.82 -5.18; N 2.87 -3.39 3.13; Al -1.46 0.82 -5.18; Al -0.02 -1.69 -5.18; N -4.38 -0.83 3.13; Sc 5.76 -0.01 -0.46; Sc -5.80 -0.01 -0.46; N 1.43 0.82 5.66; N -1.47 0.82 5.66; N -0.02 -1.69 5.66; Sc -0.02 3.32 -5.21; Sc 2.88 -1.69 -5.21; Sc -2.91 -1.69 -5.21; Al 5.77 -1.63 1.99; Al -5.80 -1.63 1.99; N -0.02 3.32 5.65; N 2.88 -1.68 5.65; N -2.91 -1.68 5.65; Al 5.78 1.65 -2.83; Ti 4.32 2.49 4.43; Al -5.81 1.65 -2.83; Ti 4.32 -2.52 4.43; N 5.77 1.62 3.13; Al 2.87 3.33 -5.19; Al 4.33 0.81 -5.19; Al -2.90 3.33 -5.19; Al -4.36 0.81 -5.19; Ti -0.02 1.65 6.91; Ti 1.43 -0.85 6.91; Ti -1.46 -0.85 6.91; N 2.87 3.31 5.67; N 4.31 0.82 5.67; N 1.42 -4.18 5.67; N -4.34 0.82 5.67; Ti 5.76 -0.01 4.46; Ti -5.80 -0.01 4.46; Al 7.16 0.80 1.99; Sc -0.02 -0.02 -7.57; Ti 2.87 1.65 6.91; Ti -2.91 1.65 6.91; Ti -0.02 -3.35 6.91; N 7.17 -0.83 3.13; N -7.21 -0.83 3.13; Al 1.42 2.49 -7.56; Al 2.87 -0.03 -7.56; Al -1.45 2.49 -7.56; Al 1.44 -2.51 -7.56; Al -2.91 -0.03 -7.56; Al -1.47 -2.51 -7.56; N -0.02 -0.02 8.17; Ti 1.43 4.15 6.91; Ti 4.32 -0.85 6.91; Ti 2.87 -3.35 6.91; Ti -4.35 -0.85 6.91; N 5.76 -1.69 5.67; N 1.43 2.48 8.15; N 2.87 -0.01 8.15; N -1.47 2.48 8.16; N 1.42 -2.52 8.16; N -2.90 -0.01 8.15; N -1.45 -2.52 8.15; Al 7.20 0.82 -5.19; Al -7.23 0.82 -5.19; Al -0.02 4.98 -7.56; Al 4.33 2.49 -7.56; Al -4.36 2.49 -7.57; Ti 5.77 1.65 6.91; N 7.21 0.82 5.67; Sc 5.76 -0.02 -7.58; Ti 1.42 0.81 9.39; Ti -1.45 0.81 9.39; Ti -0.02 -1.68 9.39; Sc -5.80 -0.02 -7.58; N 4.31 2.48 8.15; N 4.32 -2.52 8.15; Ti 8.65 -0.02 4.43; Ti -0.02 3.32 9.36; Ti 2.87 -1.68 9.36; Ti -2.91 -1.69 9.36; N 5.76 -0.02 8.17; N -5.80 -0.02 8.17; Ti 7.21 -0.85 6.91; Al -0.02 1.60 -10.02; Al 1.38 -0.83 -10.02; Al -1.42 -0.83 -10.02; Ti 2.87 3.33 9.39; Ti 4.33 0.81 9.39; Sc 2.87 1.65 -9.84; Ti 1.44 -4.19 9.39; Ti -4.36 0.81 9.39; Sc -2.91 1.65 -9.84; Sc -0.02 -3.35 -9.84; N -0.02 1.69 10.69; N 1.46 -0.87 10.69; N -1.49 -0.87 10.69; Al 4.36 -0.83 -10.02; Al -1.51 4.18 -10.02; Al -4.39 -0.83 -10.02; Ti 5.76 -1.68 9.39; N 2.87 1.65 10.83; N -2.91 1.65 10.83; N -0.02 -3.35 10.83; N 1.40 4.14 10.69; N 4.29 -0.87 10.69; N 2.87 -3.32 10.69; N -4.32 -0.87 10.69; N -2.91 -3.32 10.69; Al 5.76 1.60 -10.02; Al -5.80 1.60 -10.02; Ti 7.20 0.81 9.39; N 8.65 -0.01 8.15; Al -7.20 -0.83 -10.02; N 7.24 -0.87 10.69"}, "run_times": ["relaxations with the learned potential PET-MAD, which propose the guest's sites, 3 runs (108 to 156 atoms): 85 to 112 s each on 16 vCPUs (Intel Xeon).", "r²SCAN relaxation, 12 runs (108 to 156 atoms): 79 to 1,033 s each on 8 vCPUs (AMD EPYC, Intel Xeon).", "r²SCAN single point, with a search for lower electronic states, in the DFT code, 2 runs (108 atoms): 355 to 423 s each on 8 vCPUs (AMD EPYC, Intel Xeon).", "PBEsol stresses of the perfect crystal, for its lattice, in the DFT code (4 atoms): 5 s on 16 vCPUs (AMD EPYC).", "PBEsol single point, with a search for lower electronic states, in the DFT code, 2 runs (108 atoms): 137 to 353 s each on 8 vCPUs (AMD EPYC, Intel Xeon).", "RPBE stresses of the perfect crystal, for its lattice, in the DFT code (4 atoms): 5 s on 16 vCPUs (AMD EPYC).", "RPBE single point, with a search for lower electronic states, in the DFT code, 2 runs (108 atoms): 110 to 166 s each on 8 vCPUs (AMD EPYC).", "r²SCAN single point, with a search for lower electronic states, in the DFT code, 6 runs (156 atoms): 512 to 1,209 s each on 16 vCPUs (AMD EPYC, Intel Xeon).", "PBEsol single point, with a search for lower electronic states, in the DFT code (156 atoms): 267 s on 16 vCPUs (AMD EPYC).", "PBEsol single point, with a search for lower electronic states, in the DFT code, 2 runs (156 atoms): 19 to 27 s each on one H200.", "RPBE single point, with a search for lower electronic states, in the DFT code (156 atoms): 743 s on 16 vCPUs (Intel Xeon).", "RPBE single point, with a search for lower electronic states, in the DFT code, 2 runs (156 atoms): 25 to 43 s each on one H200.", "PBEsol single point, with a search for lower electronic states, in the DFT code, 2 runs (156 atoms): 27 s each on one H100.", "RPBE single point, with a search for lower electronic states, in the DFT code, 2 runs (156 atoms): 27 to 32 s each on one H100."]}